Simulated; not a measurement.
{"formula": "YNi4Sn12", "space_group": "Im-3", "property": "electric field gradients and quadrupole couplings", "method": {"name": "r²SCAN", "program": "our DFT code", "known_error": "In our tests on 74 crystals, 83 quadrupole couplings of various elements lay typically 10% from the measured ones, and within 25% four times in five, though small ones can be far off."}, "notes": ["The gradients are for atoms at rest. Vzz is the tensor's principal value of largest size. A coupling is the size of eQVzz/h, for the isotope's tabulated quadrupole moment Q (Stone, IAEA, INDC(NDS)-0833, 2021).", "Spin–orbit coupling is left out, which can move the gradients at and beside Sn. In our tests it moved some heavy elements' by next to nothing, and Bi's in Bi₂Se₃ by over half.", "The gradient at Ni is less sure than the known error says. In our repeats of gradients over 0.3 × 10²¹ V/m² that passed our other checks, our DFT code's and VASP's sizes differed by over a quarter at 17 of 48 sites of Ni and 12 of 44 of Ir, against 4% of all others.", "The remaining notes are on the crystal's structure and ground state.", "r²SCAN puts grey tin, the reference for Sn, about 0.1 eV per atom too far below white tin, the metal (against the real difference in Mehl et al., arXiv:2010.07168). So a metal's formation energy can be about 0.1 eV too high for each Sn atom, as our fit to measured intermetallics also finds, with a wide scatter. That changes its energy above the hull only where elemental Sn is a competing phase."], "caution": "Some of these results are doubtful; see the notes after them.", "values": {"sites": {"Y": {"Vzz_1e21_V_per_m2": 0.0}, "Ni": {"Vzz_1e21_V_per_m2": 0.76, "asymmetry": 0.0, "Vzz_axis": "along ⟨111⟩", "isotope": "61Ni", "quadrupole_coupling_size_MHz": 2.98, "highest_NQR_line_MHz": 1.49}, "Sn": {"Vzz_1e21_V_per_m2": -13.4, "asymmetry": 0.66}}}, "structure": {"cell": {"a": 9.15}, "sites": [["Y", "2a", 0, 0, 0], ["Ni", "8c", 0.25, 0.25, 0.25], ["Sn", "24g", 0, 0.1668, 0.336]], "relaxed_in": "r²SCAN", "starting_structure": "a calculated one from the Alexandria database"}, "ground_state": {"method": "r²SCAN", "program": "our DFT code", "energy_above_hull_meV_per_atom": 64, "magnetic_order": "none"}, "notes_on_the_results": {"notes": ["At Ni, a coarser mesh of k-points changes the gradient by 5%.", "Among the atoms of Ni, Vzz lies along 4 different directions.", "By Löwdin's projections, Ni's d orbitals hold 8.94 electrons, and dxy + dx²−y² − (dxz + dyz)/2 − dz² is −0.05, with z along the axis of Vzz. These counts move charge from anions to cations, so they compare only between sites with like neighbours, and to about 0.03 electron. A positive imbalance makes Vzz more positive, but uneven p orbitals, which aren't counted, often outweigh it.", "At Sn, a coarser mesh of k-points may change the gradient by up to a quarter, or by 0.04 × 10²¹ V/m² where it is small."]}, "run_times": {"this_property": ["Our DFT code, r²SCAN single point with electric field gradients (17 atoms, 8×8×8 k-mesh): 19 s on 16 vCPUs (Intel Xeon).", "Our DFT code, r²SCAN single point with electric field gradients (17 atoms, 256 k-points): 37 s on 4 vCPUs (Intel Xeon).", "Our DFT code, r²SCAN single point (17 atoms, 256 k-points): 53 s on 4 vCPUs (Intel Xeon).", "Together these used 11 vCPU-minutes."]}}